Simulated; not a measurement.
{"formula": "Rb2ZnNp3O12", "space_group": "C2/m", "property": "electric field gradients and quadrupole couplings", "method": {"name": "r²SCAN+U (U = 1 eV on Np)", "program": "dft", "known_error": "In our tests on 74 crystals, none a known magnet or with a U, 83 quadrupole couplings lay typically 10% from the measured ones, but small ones can be far off, and in four salts with nearly degenerate d orbitals Fe's Mössbauer splittings were mostly 1.6 to 3 times too large."}, "notes": ["The gradients are for atoms at rest. Vzz is the tensor's principal value of largest size. A coupling is the size of eQVzz/h, for the isotope's tabulated quadrupole moment Q (Stone, IAEA, INDC(NDS)-0833, 2021). A site's number counts its element's sites in the structure's order.", "Spin–orbit coupling is left out, which can move the gradients at and beside Np. In our tests it moved some heavy elements' by next to nothing, and Bi's in Bi₂Se₃ by over half.", "The gradients are those of the magnetic state, whose order, uneven filling of the orbitals or slight distortion can give a site a gradient or an asymmetry that the structure's symmetry forbids. Where it makes a site's atoms differ, the largest is given. An NQR line leaves out the hyperfine field of that order, which would split it.", "The remaining notes are on the crystal's structure and ground state.", "The ground state's moments on neptunium are the spins alone, without the orbital moments that spin–orbit coupling brings. The real moments on neptunium, and their order, may be quite different, or they may vanish.", "With spin–orbit coupling a gap in r²SCAN+U is usually too narrow, so it needn't be nearer the real one than the gap without.", "r²SCAN+U can choose the wrong magnetic order, or give one to a crystal that really has none.", "With a U, an order of the f orbitals can distort a crystal far more than it really does."], "caution": "Some of these results are doubtful; see the notes after them.", "structure": {"cell": {"a": 12.498, "b": 7.925, "c": 7.311, "beta": 120.55}, "sites": [["Rb", "4i", 0.3637, 0, 0.6055], ["Zn", "2a", 0, 0, 0], ["Np", "2c", 0, 0, 0.5], ["Np", "4e", 0.25, 0.25, 0], ["O", "4i", 0.0631, 0, 0.3174], ["O", "4i", 0.3188, 0, 0.0628], ["O", "8j", 0.1279, 0.19, 0.0617], ["O", "8j", 0.1316, 0.198, 0.6831]], "relaxed_in": "r²SCAN+U (U = 1 eV on Np)", "starting_structure": "a calculated one from the Alexandria database"}, "values": {"sites": {"Rb": {"Vzz_1e21_V_per_m2": 0.55, "asymmetry": 0.21, "isotope": "87Rb", "quadrupole_coupling_size_MHz": 1.78, "highest_NQR_line_MHz": 0.897}, "Zn": {"Vzz_1e21_V_per_m2": -1.87, "asymmetry": 0.5, "Vzz_axis": "towards a neighbouring O", "isotope": "67Zn", "quadrupole_coupling_size_MHz": 5.51, "highest_NQR_line_MHz": 1.58}, "Np1": {"Vzz_1e21_V_per_m2": null}, "Np2": {"Vzz_1e21_V_per_m2": null}, "O1": {"Vzz_1e21_V_per_m2": 4.98, "asymmetry": 0.35, "isotope": "17O", "quadrupole_coupling_size_MHz": 3.08, "highest_NQR_line_MHz": 0.905}, "O2": {"Vzz_1e21_V_per_m2": 3.57, "asymmetry": 0.62, "isotope": "17O", "quadrupole_coupling_size_MHz": 2.21, "highest_NQR_line_MHz": 0.623}, "O3": {"Vzz_1e21_V_per_m2": 5.37, "asymmetry": 0.32, "isotope": "17O", "quadrupole_coupling_size_MHz": 3.32, "highest_NQR_line_MHz": 0.978}, "O4": {"Vzz_1e21_V_per_m2": 3.63, "asymmetry": 0.87, "isotope": "17O", "quadrupole_coupling_size_MHz": 2.24, "highest_NQR_line_MHz": 0.607}}}, "ground_state": {"method": "r²SCAN+U", "program": "dft", "energy_above_hull_meV_per_atom": 62, "magnetic_order": "ferromagnetic", "kind_of_order_is_decided_in_this_method": false}, "notes_on_the_results": {"notes": ["In 10²¹ V/m², Vzz comes out as +58.8 (asymmetry 0.32) at Np1 and +76.9 (asymmetry 0.29) at Np2. That isn't given as a value, since the f shell may be partly filled, and this calculation can't be relied on for which of its orbitals are filled.", "Where the asymmetry is near 1, Vzz's sign and axis say little.", "The remaining notes are on the crystal's structure and ground state.", "The crystal's relaxation began in space group R-3m with 18 atoms in the primitive cell, and didn't keep that symmetry.", "The magnetic order is undecided, since the lowest states are too close to rank with confidence. The spins lie 7.3 Å or more apart and hardly couple, so they would be paramagnetic at all but the lowest temperatures.", "The electrons with a U may settle in several states, and this is the lowest that a search found in this cell."]}, "run_times": {"this_property": ["r²SCAN+U single point with electric field gradients (18 atoms, 144 k-points, spin-polarised): 66 s on 16 vCPUs (Intel Xeon)."]}}